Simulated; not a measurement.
{"formula": "Ti5Al2C3", "space_group": "R-3m", "property": "pair of antisites", "of": {"defect": "Al and Ti on each other's sites", "charge": 0}, "method": {"name": "r²SCAN supercell, relaxed in a fixed cell", "program": "dft", "known_error": "It wasn't checked against measurement; in seven tests a larger cell changed it by up to 0.34 eV, and may change it by more where the two atoms aren't neighbours or leave their sites."}, "notes": ["Two nearby atoms of unlike elements, from among Al and Ti, were exchanged in a supercell of 90 atoms that repeats every 9.2 Å, and all atoms were relaxed in the fixed cell.", "An element's sites are numbered in the order in which the structure lists them."], "values": {"energy_to_exchange_two_nearby_atoms_eV": 3.06}, "structure": {"cell": {"a": 3.064, "c": 48.531}, "sites": [["Ti", "3a", 0, 0, 0], ["Ti", "6c", 0, 0, 0.1903], ["Ti", "6c", 0, 0, 0.2845], ["Al", "6c", 0, 0, 0.0961], ["C", "3b", 0, 0, 0.5], ["C", "6c", 0, 0, 0.36]], "relaxed_in": "r²SCAN", "starting_structure": "a calculated one from the Materials Project"}, "ground_state": {"method": "r²SCAN", "program": "dft", "energy_above_hull_meV_per_atom": 0, "magnetic_order": "none"}, "notes_on_the_results": {"notes": ["The cheapest pair is Al–Ti2 (2.88 Å), whose exchange takes 3.06 eV.", "The mean distance to the atoms that were nearest to each site goes from 2.98 to 2.98 Å with Ti on Al's site and from 2.11 to 2.10 Å with Al on Ti2's site.", "The exchanged atoms' moments: Ti +1.1 μB, against +0.0 on its own site. Each is counted in a sphere whose size follows the atom's shortest bond, so part of a change can come from that. It has a moment of 2.56 μB.", "A learned potential (PET-OMat) gave DFT its first guesses, and found no other low minimum by pushing the atoms around this pair, leaving aside any in which it goes back. Also relaxed: Al–Ti3 (2.90 Å), 0.11 eV higher. A further pair was relaxed only with that potential, which puts Al–Ti1 (4.66 Å) higher, though it can misrank them."]}, "run_times": {"this_property": ["The learned potential PET-OMat, relaxations of a supercell with an antisite pair (90 atoms, 3 defect positions): 24 s on 16 vCPUs (Intel Xeon).", "r²SCAN relaxation in a fixed cell, 5 runs (90 atoms, 15 k-points): from 2.9 min (5 steps) to 9.8 min (spin-polarised, 5 steps) on 16 vCPUs (AMD EPYC), summing to 27 min.", "r²SCAN single point, 2 runs (90 atoms, 15 k-points, spin-polarised): 1.9 to 2.0 min each on 16 vCPUs (AMD EPYC).", "r²SCAN single point, 2 runs (10 atoms): 8 s (135 k-points) and 51 s (1,080 k-points) on 4 vCPUs (AMD EPYC).", "r²SCAN single point, 2 runs (90 atoms, 120 k-points, spin-polarised): 34 to 40 min each on 32 vCPUs (AMD EPYC).", "Together these used 48 vCPU-hours.", "Its runs, timed or not, include those on the perfect crystal."]}}